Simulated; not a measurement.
{"formula": "Hf2Ir3Si", "space_group": "R-3m", "property": "Mössbauer parameters", "of": {"nucleus": "193Ir"}, "method": {"name": "r²SCAN", "program": "dft", "known_error": "These runs use's own PAW data, which differ from the ground state's."}, "notes": ["Spin–orbit coupling is left out, which can move the gradients at and beside Hf and Ir. In our tests it moved some heavy elements' by next to nothing, and Bi's in Bi₂Se₃ by over half."], "structure": {"cell": {"a": 5.331, "c": 11.657}, "sites": [["Hf", "6c", 0, 0, 0.3725], ["Ir", "9d", 0.5, 0, 0.5], ["Si", "3a", 0, 0, 0]], "relaxed_in": "r²SCAN", "starting_structure": "a calculated one from the Alexandria database"}, "values": {"sites": {"Ir": {"isomer_shift_mm_per_s": 0.53, "quadrupole_splitting_mm_per_s": -2.43, "Vzz_1e21_V_per_m2": -15.1, "asymmetry": 0.52, "Vzz_axis": "at 59° to its shortest bond (to Si)"}}}, "ground_state": {"method": "r²SCAN", "program": "dft", "energy_above_hull_meV_per_atom": 65, "magnetic_order": "none"}, "notes_on_the_results": {"notes": ["The parameters are for atoms at rest. Velocities are for the γ ray of 73 keV. The splitting has the sign of eQVzz, for the ground level's tabulated quadrupole moment Q of +751 mb (Stone, IAEA, INDC(NDS)-0833, 2021).", "By Löwdin's projections in the DFT code, Ir's d orbitals hold 7.99 electrons, and dxy + dx²−y² − (dxz + dyz)/2 − dz² is +0.13, with z along the axis of Vzz. These counts move charge from anions to cations, so they compare only between sites with like neighbours, and to about 0.03 electron. A positive imbalance makes Vzz more positive, but uneven p orbitals, which aren't counted, often outweigh it.", "The isomer shift is against Ir metal, from the density at the nucleus by a straight line that is fitted to the measured shifts of 7 sites. So few sites make the known error itself unsure, and five of them are complex ions, which we calculated in salts of our own choice."]}, "run_times": {"this_property": ["r²SCAN single point with electric field gradients (6 atoms, 17×17×17 k-mesh): 2.1 min on 4 vCPUs (Intel Xeon).", "r²SCAN single point with electric field gradients on a coarser k-mesh as a check (6 atoms, 13×13×13 k-mesh): 19 s on 4 vCPUs (Intel Xeon).", "r²SCAN single point (6 atoms, 10×10×10 k-mesh): 21 s on 4 vCPUs (AMD EPYC).", "Together these used 11 vCPU-minutes."]}}